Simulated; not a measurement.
{"subject": "Diffusion of Ru in place of Ti, with one Ti vacancy, along the (113) twin boundary of TiSi2 (C54)", "series": ["Vacancies, alone or with a guest, diffusing along the (113) twin boundary of TiSi2 (C54), in which the moving element changes", "Diffusion of Ru in place of Ti, with one Ti vacancy, along grain boundaries of TiSi2 (C54), in which the boundary changes"], "method": "Plane-wave PAW r²SCAN, at a cutoff of 450 eV, with no spin–orbit coupling, zero-point energy, tunnelling or entropy. The periodic cell has 144 sites and one defect, 8.3 Å from its images. Its size is fixed, as are the atoms at its second boundary, 14.3 Å away. The perfect crystal's cell has 96 sites, and meshes that are about as dense. A learned potential proposed the defect's forms and the hops between them, some of several atoms at once, within about 4.5 Å of the boundary. An optimiser of ours then relaxed on r²SCAN's forces the forms that might be lowest, and the forms and saddles of the lowest routes, aiming at 0.03 eV/Å, on 5 k-points and with a Gaussian smearing of 0.25 eV. Those runs had no spin. It passed by those of the host's hops that the potential, corrected by the case's DFT results, put about 0.3 eV or more under their route's top. For some lesser hop it found only a path that stays under the route's top, and no saddle. Hops in which atoms pass from site to site in a ring round the cell, or that take an antisite about half its width from the rest of the defect, were left out. Each relaxed hop was traced from end to end, in steps that move no atom by more than about 1 Å, so a short one may have no points but its ends and its top. No frequencies were calculated. Each energy is a single point on 28 k-points, with a search for lower electronic states, extrapolated from a smearing of 0.15 eV. There the program solves a few k-points and interpolates to the rest, and the search's trials take a coarser mesh. The other methods are such single points on r²SCAN's deciding structures, on 28 k-points, scaled to their own volume of TiSi2: PBEsol (360 eV, lengths × 0.996) and RPBE (360 eV, lengths × 1.0114). Lengths, charges and moments are r²SCAN's. A route is a chain of hops that carries Ru on without end, at least partly along the named direction, and its migration barrier is its highest point over that defect's lowest form. A guest and its vacancy or extra atom travel together, within about half the cell's width, so routes on which they part are left out. Of the host's atoms only Ti was sent from site to site, so forms and routes with antisites weren't sought, though any that turned up count. They could raise or lower the barrier. Each migration barrier counts from the lowest state in its own cell, so where the boundary binds the mover it can have a higher one than the crystal and still carry more.", "known_errors": "In random cases without a gap, a second search, twice as hard and on another potential, changed the easiest direction's value by 0.03 eV on average (2% of the mean value), and by over 0.1 eV in 4 of 32, and the other direction's by 0.02 eV on average (1% of the mean value), and by over 0.1 eV in 3 of 32. In tests, mostly of metals' grain boundaries, a new search in a cell of about twice the area changed the easiest direction's value by 0.15 eV on average (8% of the mean value), and by over 0.1 eV in 7 of 12, and the other direction's by 0.13 eV on average (6% of the mean value), and by over 0.1 eV in 3 of 11. One ordered boundary or interface at 0 K isn't a real one, which is more disordered and has many routes. ", "lab_check": "Too few measurements could be compared to pass or fail our migration barriers in conducting compounds. The mean error of r²SCAN was 1.56 eV for 3 loosely measured activation energies of guests in films of TiN (205% of their size, with all of ours too high). Such measurements disagree widely, and a film may have open gaps between its grains.", "clean_boundary": {"method": "r²SCAN", "crystal": "C54", "disorientation_deg": 68.98, "energy_J_m2": 1.369, "excess_volume_A": 0.21, "roomiest_hole_radius_A": 2.13, "roomiest_hole_radius_in_the_bulk_A": 1.74, "repeat_in_coincidence_cells": 1, "found_by": "A search of 7,218 trials on interatomic potentials, ranked by the learned PET-MAD, varied the grains' slide, the boundary's number of atoms and its repeat, at the crystal's composition. r²SCAN relaxed the lowest candidates, and this is the lowest of those that ended soundly, or the simplest that ties with it. Another form lies within 3% of its energy."}, "doubts": ["At the boundary a lone Ti vacancy's lowest route passes through antisites in r²SCAN. Those weren't sought systematically beside the guest, so the guest's barrier may be too high, and its values don't compare with that vacancy's.", "Some of these results are doubtful; see the notes after them."], "in_the_perfect_crystal": [{"defect": "Ru in place of Ti, with one Ti vacancy", "searched": {"PET-MAD": {"starts": 30, "forms": 23, "paths": 148}, "r²SCAN": {"forms": 8, "paths": 7, "further_tops_looked_at": 18}}, "forms": [{"form": "A", "Ru": {"neighbours_A": {"Si": [2.49, 2.52, 2.52, 2.54, 2.67, 2.74, 2.77, 2.77, 2.78, 2.82], "Ti": [3.17, 3.2, 3.22]}, "next_atom_beyond_those_A": 4.14, "Voronoi_volume_A3": 14.0, "from_the_nearest_Ti_site_A": 0.02, "Bader_charge_e": -0.71}, "emptiest_Ti_site_before_it_was_emptied": {"neighbours_A": {"Si": [2.55, 2.55, 2.55, 2.55, 2.74, 2.74, 2.74, 2.74, 2.78, 2.78], "Ti": [3.19, 3.19, 3.19, 3.19]}, "next_atom_beyond_those_A": 4.18, "Voronoi_volume_A3": 14.0}, "nearest_atom_to_that_site_now_A": 2.38, "Ru_to_that_A": 3.2, "over_the_lowest_form_eV": {"r²SCAN": 0.0}}, {"form": "B", "Ru": {"neighbours_A": {"Si": [2.51, 2.53, 2.53, 2.54, 2.74, 2.75, 2.76, 2.77, 2.79, 2.83], "Ti": [3.19, 3.2, 3.21, 3.22]}, "next_atom_beyond_those_A": 4.14, "Voronoi_volume_A3": 14.1, "from_the_nearest_Ti_site_A": 0.03, "Bader_charge_e": -0.68}, "emptiest_Ti_site_before_it_was_emptied": {"neighbours_A": {"Si": [2.55, 2.55, 2.55, 2.55, 2.74, 2.74, 2.74, 2.74, 2.78, 2.78], "Ti": [3.19, 3.19, 3.19, 3.19]}, "next_atom_beyond_those_A": 4.18, "Voronoi_volume_A3": 14.0}, "nearest_atom_to_that_site_now_A": 2.42, "Ru_to_that_A": 4.79, "over_the_lowest_form_eV": {"r²SCAN": 0.32}}], "main_hops": [{"hop": 1, "between_forms": ["A", "A"], "atoms_that_move_A": [["Ru", 3.2]], "Ru_at_the_top": {"neighbours_A": {"Si": [2.23, 2.26, 2.4, 2.54, 2.55, 2.62, 2.86]}, "next_atom_beyond_those_A": 3.41, "Voronoi_volume_A3": 15.3, "Bader_charge_e": -1.18}, "top_over_its_two_ends_eV": {"r²SCAN": [4.12, 4.12]}, "top_over_the_lowest_form_eV": {"r²SCAN": 4.12}}, {"hop": 2, "between_forms": ["one that isn't listed", "one that isn't listed"], "atoms_that_move_A": [["Ti", 3.28]], "Ti_at_the_top": {"neighbours_A": {"Si": [2.4, 2.4, 2.46, 2.46]}, "next_atom_beyond_those_A": 3.04, "Voronoi_volume_A3": 18.0, "Bader_charge_e": 1.21}, "top_over_the_lowest_form_eV": {"r²SCAN": 4.19}}, {"hop": 3, "between_forms": ["B", "one that isn't listed"], "atoms_that_move_A": [["Ti", 3.27]], "Ti_at_the_top": {"neighbours_A": {"Si": [2.39, 2.41, 2.45, 2.48]}, "next_atom_beyond_those_A": 2.93, "Voronoi_volume_A3": 17.8, "Bader_charge_e": 1.22}, "top_over_the_lowest_form_eV": {"r²SCAN": 4.2}}, {"hop": 4, "between_forms": ["A", "B"], "atoms_that_move_A": [["Ti", 3.25]], "Ti_at_the_top": {"neighbours_A": {"Si": [2.39, 2.4, 2.41, 2.5]}, "next_atom_beyond_those_A": 2.97, "Voronoi_volume_A3": 17.7, "Bader_charge_e": 1.21}, "top_over_its_two_ends_eV": {"r²SCAN": [4.21, 3.89]}, "top_over_the_lowest_form_eV": {"r²SCAN": 4.21}}], "lowest_route_in_any_direction": {"hops_in_a_repeat": 14, "repeat_A": 4.88, "highest_hop": 4, "migration_barrier_eV": {"r²SCAN": 4.21, "PBEsol": 4.21, "RPBE": 3.9}}}], "at_the_boundary": [{"defect": "Ru in place of Ti, with one Ti vacancy", "searched": {"PET-MAD": {"starts": 126, "forms": 277, "paths": 624}, "r²SCAN": {"forms": 56, "paths": 28, "further_tops_looked_at": 24}}, "forms": [{"form": "A", "Ru": {"height_A": 1.45, "neighbours_A": {"Si": [2.38, 2.45, 2.46, 2.49, 2.51, 2.51, 2.55, 2.63]}, "next_atom_beyond_those_A": 3.03, "Voronoi_volume_A3": 13.1, "from_the_nearest_Ti_site_A": 0.27, "Bader_charge_e": -1.09}, "emptiest_Ti_site_before_it_was_emptied": {"height_A": 1.2, "neighbours_A": {"Si": [2.51, 2.51, 2.54, 2.63, 2.64, 2.65, 2.68, 2.86]}, "next_atom_beyond_those_A": 3.15, "Voronoi_volume_A3": 15.1}, "nearest_atom_to_that_site_now_A": 1.45, "Ru_to_that_A": 4.75, "host_atoms_well_off_their_sites": 3, "over_the_lowest_form_eV": {"r²SCAN": 0.0}}, {"form": "B", "Ru": {"height_A": 1.46, "neighbours_A": {"Si": [2.38, 2.38, 2.39, 2.45, 2.46, 2.47, 2.61]}, "next_atom_beyond_those_A": 3.05, "Voronoi_volume_A3": 13.5, "from_the_nearest_Ti_site_A": 0.35, "Bader_charge_e": -1.2}, "emptiest_Ti_site_before_it_was_emptied": {"height_A": 1.2, "neighbours_A": {"Si": [2.51, 2.51, 2.54, 2.63, 2.64, 2.65, 2.68, 2.86]}, "next_atom_beyond_those_A": 3.15, "Voronoi_volume_A3": 15.1}, "nearest_atom_to_that_site_now_A": 1.57, "Ru_to_that_A": 4.76, "host_atoms_well_off_their_sites": 1, "over_the_lowest_form_eV": {"r²SCAN": 0.04}}, {"form": "C", "Ru": {"height_A": 0.58, "neighbours_A": {"Si": [2.41, 2.48, 2.5, 2.51, 2.54, 2.57, 2.6, 2.77]}, "next_atom_beyond_those_A": 3.14, "Voronoi_volume_A3": 14.0, "from_the_nearest_Ti_site_A": 0.14, "Bader_charge_e": -0.89}, "emptiest_Ti_site_before_it_was_emptied": {"height_A": 1.2, "neighbours_A": {"Si": [2.51, 2.51, 2.54, 2.63, 2.64, 2.65, 2.68, 2.86]}, "next_atom_beyond_those_A": 3.15, "Voronoi_volume_A3": 15.1}, "nearest_atom_to_that_site_now_A": 1.36, "Ru_to_that_A": 3.22, "host_atoms_well_off_their_sites": 4, "over_the_lowest_form_eV": {"r²SCAN": 0.63}}, {"form": "D", "Ru": {"height_A": 1.49, "neighbours_A": {"Si": [2.37, 2.43, 2.43, 2.46, 2.5, 2.6, 2.66, 2.72]}, "next_atom_beyond_those_A": 3.05, "Voronoi_volume_A3": 13.6, "from_the_nearest_Ti_site_A": 0.32, "Bader_charge_e": -1.01}, "emptiest_Ti_site_before_it_was_emptied": {"height_A": 1.33, "neighbours_A": {"Si": [2.52, 2.55, 2.55, 2.57, 2.62, 2.8, 2.82, 2.86], "Ti": [3.13]}, "next_atom_beyond_those_A": 3.24, "Voronoi_volume_A3": 15.9}, "nearest_atom_to_that_site_now_A": 2.31, "Ru_to_that_A": 3.49, "over_the_lowest_form_eV": {"r²SCAN": 0.68}}, {"form": "E", "Ru": {"height_A": 1.39, "neighbours_A": {"Si": [2.39, 2.44, 2.48, 2.48, 2.49, 2.49, 2.58, 2.69]}, "next_atom_beyond_those_A": 3.06, "Voronoi_volume_A3": 13.6, "from_the_nearest_Ti_site_A": 0.2, "Bader_charge_e": -1.05}, "emptiest_Ti_site_before_it_was_emptied": {"height_A": 0.5, "neighbours_A": {"Si": [2.56, 2.58, 2.63, 2.65, 2.66, 2.7, 2.73, 2.8, 2.91, 2.96]}, "next_atom_beyond_those_A": 3.24, "Voronoi_volume_A3": 15.3}, "nearest_atom_to_that_site_now_A": 2.37, "Ru_to_that_A": 3.38, "host_atoms_well_off_their_sites": 3, "over_the_lowest_form_eV": {"r²SCAN": 0.9}}, {"form": "F", "Ru": {"height_A": 1.4, "neighbours_A": {"Si": [2.4, 2.47, 2.49, 2.5, 2.52, 2.54, 2.63, 2.78]}, "next_atom_beyond_those_A": 3.07, "Voronoi_volume_A3": 13.8, "from_the_nearest_Ti_site_A": 0.21, "Bader_charge_e": -0.95}, "emptiest_Ti_site_before_it_was_emptied": {"height_A": 1.96, "neighbours_A": {"Si": [2.47, 2.54, 2.59, 2.59, 2.62, 2.71, 2.73, 2.79, 2.8, 2.91], "Ti": [3.12, 3.13, 3.23]}, "next_atom_beyond_those_A": 4.03, "Voronoi_volume_A3": 14.3}, "nearest_atom_to_that_site_now_A": 2.15, "Ru_to_that_A": 4.21, "over_the_lowest_form_eV": {"r²SCAN": 0.96}}, {"form": "G", "Ru": {"height_A": 1.45, "neighbours_A": {"Si": [2.39, 2.42, 2.46, 2.47, 2.48, 2.54, 2.74, 2.75]}, "next_atom_beyond_those_A": 3.06, "Voronoi_volume_A3": 13.6, "from_the_nearest_Ti_site_A": 0.31, "Bader_charge_e": -1.02}, "emptiest_Ti_site_before_it_was_emptied": {"height_A": 3.54, "neighbours_A": {"Si": [2.45, 2.52, 2.54, 2.56, 2.73, 2.74, 2.78, 2.79, 2.8, 2.81]}, "next_atom_beyond_those_A": 3.15, "Voronoi_volume_A3": 14.0}, "nearest_atom_to_that_site_now_A": 2.08, "Ru_to_that_A": 4.55, "over_the_lowest_form_eV": {"r²SCAN": 1.0}}, {"form": "H", "Ru": {"height_A": 1.48, "neighbours_A": {"Si": [2.37, 2.38, 2.44, 2.51, 2.52, 2.53, 2.68, 2.76]}, "next_atom_beyond_those_A": 3.08, "Voronoi_volume_A3": 13.6, "from_the_nearest_Ti_site_A": 0.33, "Bader_charge_e": -1.04}, "emptiest_Ti_site_before_it_was_emptied": {"height_A": 0.5, "neighbours_A": {"Si": [2.56, 2.58, 2.63, 2.65, 2.66, 2.7, 2.73, 2.8, 2.91, 2.96]}, "next_atom_beyond_those_A": 3.24, "Voronoi_volume_A3": 15.3}, "nearest_atom_to_that_site_now_A": 2.44, "Ru_to_that_A": 4.67, "host_atoms_well_off_their_sites": 1, "over_the_lowest_form_eV": {"r²SCAN": 1.1}}, {"form": "I", "Ru": {"height_A": 0.48, "neighbours_A": {"Si": [2.29, 2.31, 2.34, 2.35, 2.36]}, "next_atom_beyond_those_A": 2.77, "Voronoi_volume_A3": 14.6, "from_the_nearest_Ti_site_A": 2.21, "Bader_charge_e": -1.49}, "emptiest_Ti_site_before_it_was_emptied": {"height_A": 1.2, "neighbours_A": {"Si": [2.51, 2.51, 2.54, 2.63, 2.64, 2.65, 2.68, 2.86]}, "next_atom_beyond_those_A": 3.15, "Voronoi_volume_A3": 15.1}, "nearest_atom_to_that_site_now_A": 1.57, "Ru_to_that_A": 4.04, "host_atoms_well_off_their_sites": 2, "over_the_lowest_form_eV": {"r²SCAN": 2.53}}], "main_hops": [{"hop": 1, "between_forms": ["I", "B"], "atoms_that_move_A": [["Ru", 2.49], ["Si", 1.3], ["Si", 1.22], ["Si", 1.09]], "Ru_at_the_top": {"height_A": 0.42, "neighbours_A": {"Si": [2.25, 2.27, 2.31, 2.37, 2.45, 2.58], "Ti": [2.81]}, "next_atom_beyond_those_A": 2.92, "Voronoi_volume_A3": 13.1}, "top_over_its_two_ends_eV": {"r²SCAN": [0.27, 2.76]}, "top_over_the_lowest_form_eV": {"r²SCAN": 2.8}}, {"hop": 2, "between_forms": ["D", "F"], "atoms_that_move_A": [["Ti", 3.2]], "Ti_at_the_top": {"height_A": 1.43, "neighbours_A": {"Si": [2.38, 2.49, 2.55, 2.58, 2.65, 2.66]}, "next_atom_beyond_those_A": 3.04, "Voronoi_volume_A3": 17.6, "Bader_charge_e": 1.24}, "top_over_its_two_ends_eV": {"r²SCAN": [2.55, 2.27]}, "top_over_the_lowest_form_eV": {"r²SCAN": 3.23}}, {"hop": 3, "between_forms": ["E", "C"], "atoms_that_move_A": [["Ru", 3.24], ["Si", 1.67], ["Si", 1.47], ["Si", 1.42], ["Si", 1.16]], "Ru_at_the_top": {"height_A": 0.93, "neighbours_A": {"Si": [2.27, 2.32, 2.37, 2.45, 2.45, 2.58], "Ti": [2.6]}, "next_atom_beyond_those_A": 3.17, "Voronoi_volume_A3": 14.7, "Bader_charge_e": -1.41}, "top_over_its_two_ends_eV": {"r²SCAN": [2.66, 2.93]}, "top_over_the_lowest_form_eV": {"r²SCAN": 3.56}}, {"hop": 4, "between_forms": ["H", "G"], "atoms_that_move_A": [["Ti", 3.31], ["Si", 1.06]], "Ti_at_the_top": {"height_A": 1.95, "neighbours_A": {"Si": [2.52, 2.52, 2.59, 2.6, 2.62]}, "next_atom_beyond_those_A": 2.99, "Voronoi_volume_A3": 18.5, "Bader_charge_e": 1.31}, "top_over_its_two_ends_eV": {"r²SCAN": [2.6, 2.7]}, "top_over_the_lowest_form_eV": {"r²SCAN": 3.7}}], "lowest_route_along_[1-10]": {"highest_hop": 2, "migration_barrier_eV": {"r²SCAN": 3.23, "PBEsol": 3.28, "RPBE": 2.95}}, "lowest_route_along_the_normal_to_[1-10]": {"highest_hop": 4, "migration_barrier_eV": {"r²SCAN": 3.7, "PBEsol": 3.85, "RPBE": 3.43}}}], "result": {"in the perfect crystal": {"migration_barrier_eV": {"r²SCAN": 4.21, "PBEsol": 4.21, "RPBE": 3.9}}, "along [1-10]": {"migration_barrier_eV": {"r²SCAN": 3.23, "PBEsol": 3.28, "RPBE": 2.95}}, "along the normal to [1-10]": {"migration_barrier_eV": {"r²SCAN": 3.7, "PBEsol": 3.85, "RPBE": 3.43}}, "segregation_energy_eV_negative_if_bound": {"r²SCAN": -2.49, "PBEsol": -2.39, "RPBE": -2.23}, "easiest_top_over_the_lowest_state_in_the_perfect_crystal_eV": {"r²SCAN": 0.74, "PBEsol": 0.89, "RPBE": 0.72}, "easiest_direction_less_the_perfect_crystal_eV": {"r²SCAN": -0.98, "PBEsol": -0.93, "RPBE": -0.96}, "agreement": "The methods agree on the sign. In r²SCAN, PBEsol and RPBE the migration barrier is lower along the boundary. They span 0.05 eV, or 5% of the largest.", "with_the_segregation_energy_counted": {"about": "That difference plus the segregation energy is the change in the activation energy of the flux that this defect carries, while it's dilute and in equilibrium with the perfect crystal. A strongly bound one soon fills its sites, and then gains less. Another defect may carry more.", "easiest_direction_less_the_perfect_crystal_eV": {"r²SCAN": -3.47, "PBEsol": -3.32, "RPBE": -3.19}, "agreement": "The methods agree on the sign. In r²SCAN, PBEsol and RPBE that flux has a lower activation energy along the boundary. They span 0.28 eV, or 8% of the largest."}, "log10_rates": {"about": "The common logarithm of (kT/h) exp(−E/kT), per second, with that migration barrier as E. The prefactor is assumed, and entropies and correlation are left out, so it may be off by a few powers of ten. It's for a defect that is already there.", "at_100_C": {"easiest direction": {"r²SCAN": -30.7, "PBEsol": -31.4, "RPBE": -27.0, "spread": 4.4}, "perfect crystal": {"r²SCAN": -44.0, "PBEsol": -44.0, "RPBE": -39.8, "spread": 4.2}}, "at_400_C": {"easiest direction": {"r²SCAN": -11.0, "PBEsol": -11.4, "RPBE": -8.9, "spread": 2.5}, "perfect crystal": {"r²SCAN": -18.4, "PBEsol": -18.4, "RPBE": -16.1, "spread": 2.3}}}}, "structures": {"of": "Ru in place of Ti, with one Ti vacancy, at the boundary, relaxed in r²SCAN", "cell_A": [[9.5151, 0.0, 0.0], [3.6002, 7.5218, 0.0], [0.0, 0.0, 28.5201]], "boundary_at_z_A": 14.26, "symbols": "Si Si Si Si Si Si Si Si Si Si Si Si Ti Ti Ti Ti Ti Ti Ti Ti Si Si Si Si Si Si Si Si Si Si Si Si Si Si Si Si Si Si Si Si Si Si Si Si Si Si Si Si Si Si Si Si Si Si Si Si Si Si Si Si Si Si Si Si Si Si Si Si Si Si Si Si Si Si Si Si Si Si Si Si Si Si Si Si Si Si Si Si Si Si Si Si Si Si Si Si Si Si Si Si Si Si Si Si Ti Ti Ti Ti Ti Ti Ti Ti Ti Ti Ti Ti Ti Ti Ti Ti Ti Ti Ti Ti Ti Ti Ti Ti Ti Ti Ti Ti Ti Ti Ti Ti Ti Ti Ti Ti Ti Ti Ru", "lowest_form_A": [[0.09, 6.03, 0.62], [2.33, 2.71, 0.8], [2.41, 7.12, 0.99], [1.09, 3.11, 26.73], [-0.12, 5.99, 26.88], [1.19, 0.91, 28.02], [4.85, 6.03, 0.62], [7.09, 2.71, 0.8], [7.17, 7.12, 0.99], [5.85, 3.11, 26.73], [4.64, 5.99, 26.88], [5.94, 0.91, 28.02], [-0.02, 3.61, 1.32], [1.09, 0.76, 1.96], [3.6, 1.86, 27.32], [2.4, 4.92, 28.02], [4.74, 3.61, 1.32], [5.85, 0.76, 1.96], [8.36, 1.86, 27.32], [7.16, 4.92, 28.02], [2.35, 4.86, 2.14], [3.52, 1.9, 2.77], [0.04, 5.92, 3.02], [1.17, 3.07, 3.52], [1.14, 0.71, 4.51], [1.17, 5.32, 5.15], [3.59, 1.8, 5.29], [3.6, 6.43, 5.86], [3.54, 4.12, 6.87], [-0.04, 1.2, 7.44], [1.23, 5.22, 7.65], [2.42, 2.31, 8.2], [2.35, 0.01, 9.23], [2.35, 4.63, 9.85], [-0.0, 1.09, 9.94], [0.07, 5.71, 10.64], [0.04, 3.34, 11.57], [1.05, 0.47, 12.1], [2.54, 4.47, 12.44], [3.75, 1.56, 12.64], [2.82, 6.62, 13.84], [3.72, 1.65, 14.95], [1.06, 5.04, 14.7], [2.46, -0.19, 13.98], [1.3, 2.82, 16.35], [0.04, 5.57, 16.93], [3.52, 1.56, 17.32], [2.4, 4.55, 17.72], [2.44, 6.87, 18.75], [2.37, 2.25, 19.36], [-0.01, 5.73, 19.48], [-0.04, 1.13, 20.08], [0.03, 3.44, 21.08], [3.63, 6.34, 21.66], [2.35, 2.33, 21.86], [1.18, 5.22, 22.42], [1.25, 7.53, 23.42], [1.23, 2.91, 24.05], [3.56, 6.45, 24.18], [3.54, 1.81, 24.77], [3.61, 4.07, 25.82], [2.39, 7.06, 26.36], [7.11, 4.86, 2.14], [8.28, 1.9, 2.77], [4.8, 5.92, 3.02], [5.93, 3.07, 3.53], [5.89, 0.71, 4.51], [5.93, 5.32, 5.15], [8.34, 1.8, 5.28], [8.36, 6.42, 5.87], [8.3, 4.1, 6.88], [4.71, 1.19, 7.46], [6.0, 5.21, 7.65], [7.17, 2.29, 8.25], [7.08, -0.03, 9.21], [7.15, 4.59, 9.85], [4.82, 1.05, 10.0], [4.86, 5.68, 10.44], [4.78, 3.41, 11.51], [5.94, 0.26, 12.25], [7.14, 4.46, 12.45], [8.4, 1.83, 13.14], [8.43, 6.12, 13.9], [9.77, 0.95, 15.31], [5.95, 4.99, 14.9], [6.02, 0.41, 15.2], [5.99, 2.71, 16.3], [4.8, 5.72, 16.93], [8.22, 1.68, 17.1], [7.15, 4.52, 17.66], [7.21, 6.82, 18.72], [7.17, 2.22, 19.32], [4.75, 5.75, 19.46], [4.74, 1.12, 20.07], [4.79, 3.43, 21.06], [8.38, 6.33, 21.66], [7.11, 2.34, 21.84], [5.94, 5.22, 22.4], [6.01, 7.53, 23.41], [5.99, 2.91, 24.04], [8.32, 6.45, 24.18], [8.29, 1.81, 24.77], [8.36, 4.07, 25.82], [7.15, 7.06, 26.36], [2.39, 7.05, 3.68], [3.53, 4.16, 4.32], [1.19, 2.95, 6.07], [2.36, 0.05, 6.66], [3.57, 6.37, 8.41], [0.01, 3.46, 9.03], [2.37, 2.25, 10.74], [2.42, 6.88, 11.37], [1.36, 2.59, 13.72], [3.53, 4.11, 15.39], [2.34, 6.74, 16.26], [1.16, 0.54, 17.9], [0.03, 3.38, 18.52], [2.39, 4.6, 20.27], [1.22, 7.49, 20.88], [-0.0, 1.17, 22.63], [3.58, 4.08, 23.24], [1.23, 5.26, 24.96], [1.19, 0.7, 25.58], [7.14, 7.05, 3.68], [8.29, 4.16, 4.33], [5.94, 2.94, 6.08], [7.11, 0.06, 6.66], [8.36, 6.35, 8.44], [4.77, 3.44, 9.0], [7.16, 2.21, 10.84], [7.16, 6.82, 11.45], [5.92, 2.63, 13.7], [8.33, 3.79, 15.37], [7.28, 6.8, 16.17], [5.94, 0.47, 17.88], [4.8, 3.4, 18.5], [7.15, 4.58, 20.25], [5.98, 7.49, 20.86], [4.76, 1.17, 22.62], [8.34, 4.08, 23.24], [5.98, 5.26, 24.95], [5.95, 0.7, 25.58], [4.78, 5.55, 12.82]], "top_of_the_easiest_route_A": [[0.09, 6.03, 0.62], [2.33, 2.71, 0.8], [2.41, 7.12, 0.99], [1.09, 3.11, 26.73], [-0.12, 5.99, 26.88], [1.19, 0.91, 28.02], [4.85, 6.03, 0.62], [7.09, 2.71, 0.8], [7.17, 7.12, 0.99], [5.85, 3.11, 26.73], [4.64, 5.99, 26.88], [5.94, 0.91, 28.02], [-0.02, 3.61, 1.32], [1.09, 0.76, 1.96], [3.6, 1.86, 27.32], [2.4, 4.92, 28.02], [4.74, 3.61, 1.32], [5.85, 0.76, 1.96], [8.36, 1.86, 27.32], [7.16, 4.92, 28.02], [2.34, 4.87, 2.14], [3.52, 1.9, 2.77], [0.03, 5.93, 3.02], [1.16, 3.08, 3.52], [1.12, 0.73, 4.5], [1.16, 5.33, 5.13], [3.56, 1.82, 5.28], [3.58, 6.44, 5.85], [3.52, 4.13, 6.87], [-0.07, 1.22, 7.44], [1.21, 5.24, 7.63], [2.38, 2.33, 8.23], [2.31, 0.03, 9.2], [2.32, 4.62, 9.82], [-0.0, 1.13, 9.94], [0.06, 5.72, 10.46], [-0.03, 3.46, 11.54], [1.12, 0.48, 12.14], [2.47, 4.44, 12.45], [3.68, 1.78, 13.01], [2.22, 6.75, 13.69], [2.78, 1.24, 15.27], [1.25, 4.91, 14.86], [0.87, 0.07, 14.79], [1.06, 2.79, 16.28], [0.57, 5.5, 17.42], [3.7, 1.41, 17.37], [2.59, 4.26, 17.68], [2.53, 6.78, 18.76], [2.46, 2.16, 19.35], [-0.05, 5.7, 19.66], [0.04, 1.08, 20.08], [0.08, 3.4, 21.11], [3.68, 6.3, 21.67], [2.39, 2.29, 21.87], [1.22, 5.2, 22.43], [1.28, 7.51, 23.44], [1.26, 2.89, 24.06], [3.58, 6.42, 24.2], [3.56, 1.79, 24.78], [3.62, 4.06, 25.82], [2.4, 7.05, 26.37], [7.1, 4.87, 2.13], [8.28, 1.9, 2.77], [4.78, 5.93, 3.02], [5.92, 3.08, 3.52], [5.88, 0.73, 4.5], [5.92, 5.34, 5.14], [8.32, 1.83, 5.28], [8.34, 6.45, 5.85], [8.28, 4.14, 6.86], [4.68, 1.23, 7.45], [5.96, 5.24, 7.63], [7.15, 2.35, 8.19], [7.04, 0.06, 9.19], [7.1, 4.66, 9.82], [4.75, 1.1, 9.99], [4.77, 5.75, 10.52], [4.72, 3.47, 11.58], [5.8, 0.51, 12.26], [7.22, 4.56, 12.36], [8.37, 1.59, 12.65], [7.15, 6.73, 13.9], [8.33, 1.69, 14.97], [6.04, 4.86, 15.09], [5.97, 0.42, 15.17], [5.88, 2.54, 16.34], [4.73, 5.53, 17.0], [8.3, 1.51, 17.34], [7.21, 4.37, 17.7], [7.26, 6.72, 18.57], [7.18, 2.18, 19.4], [4.82, 5.69, 19.49], [4.77, 1.04, 20.1], [4.84, 3.37, 21.1], [8.38, 6.31, 21.74], [7.14, 2.3, 21.89], [5.96, 5.19, 22.43], [6.04, 7.5, 23.42], [6.01, 2.9, 24.06], [8.34, 6.42, 24.22], [8.32, 1.79, 24.78], [8.38, 4.06, 25.83], [7.15, 7.05, 26.38], [2.37, 7.06, 3.67], [3.52, 4.17, 4.32], [1.17, 2.97, 6.07], [2.33, 0.07, 6.65], [3.55, 6.39, 8.4], [-0.02, 3.49, 9.0], [2.37, 2.27, 10.81], [2.38, 6.86, 11.28], [1.09, 2.65, 13.72], [3.6, 3.72, 15.36], [2.45, 6.75, 16.18], [1.22, 0.42, 17.84], [0.09, 3.32, 18.57], [2.44, 4.54, 20.28], [1.28, 7.46, 20.91], [0.03, 1.14, 22.64], [3.61, 4.05, 23.24], [1.25, 5.24, 24.97], [1.21, 0.69, 25.58], [7.13, 7.06, 3.67], [8.28, 4.17, 4.31], [5.92, 2.97, 6.06], [7.09, 0.07, 6.64], [8.3, 6.4, 8.39], [4.74, 3.47, 9.01], [7.05, 2.29, 10.73], [7.08, 6.93, 11.38], [4.74, 5.67, 13.04], [6.04, 2.68, 13.73], [8.45, 5.58, 15.69], [6.02, 0.39, 17.96], [4.88, 3.32, 18.54], [7.18, 4.56, 20.29], [6.04, 7.44, 20.86], [4.79, 1.15, 22.65], [8.38, 4.06, 23.26], [6.0, 5.25, 24.97], [5.97, 0.7, 25.58], [-0.02, 5.66, 12.84]]}, "notes_on_the_results": {"doubts": ["For Ru in place of Ti, with one Ti vacancy, at the boundary: its route along the normal to [1-10] passes a form with an atom on another element's site, and such routes weren't sought systematically."]}, "run_times": ["search for forms and paths on the learned potential PET-MAD (143 atoms): 7,813 s on 16 vCPUs (AMD EPYC).", "r²SCAN relaxations of forms, paths and saddles in the DFT code, 23 runs (143 atoms): 22 to 442 s each on one H100.", "force constants on the learned potential PET-MAD, from which DFT's optimiser starts, 18 runs (143 atoms): 42 to 356 s each on 8 vCPUs (AMD EPYC, Intel Xeon).", "search for forms and paths on the learned potential PET-MAD, 25 runs (95 to 143 atoms): 2 to 2,928 s each on 8 vCPUs (AMD EPYC, Intel Xeon).", "r²SCAN single point, with a search for lower electronic states, in the DFT code, 14 runs (143 to 144 atoms): 35 to 43 s each on one H100.", "PBEsol stresses of the perfect crystal, for its lattice, in the DFT code (6 atoms): 76 s on 16 vCPUs (AMD EPYC).", "PBEsol single point, with a search for lower electronic states, in the DFT code, 5 runs (143 to 144 atoms): 20 to 28 s each on one H100.", "RPBE stresses of the perfect crystal, for its lattice, in the DFT code (6 atoms): 59 s on 16 vCPUs (AMD EPYC).", "RPBE single point, with a search for lower electronic states, in the DFT code, 5 runs (143 to 144 atoms): 19 to 21 s each on one H100.", "r²SCAN relaxations of forms, paths and saddles in the DFT code, 17 runs (95 atoms): 196 to 1,194 s each on 8 vCPUs (AMD EPYC 9755).", "r²SCAN single point, with a search for lower electronic states, in the DFT code, 7 runs (95 to 96 atoms): 472 to 600 s each on 8 vCPUs (AMD EPYC, AMD EPYC 9755).", "PBEsol single point, with a search for lower electronic states, in the DFT code, 4 runs (95 to 96 atoms): 206 to 252 s each on 8 vCPUs (AMD EPYC, AMD EPYC 9755).", "RPBE single point, with a search for lower electronic states, in the DFT code, 4 runs (95 to 96 atoms): 165 to 208 s each on 8 vCPUs (AMD EPYC, AMD EPYC 9755)."]}